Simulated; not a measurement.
{"compound": "Pb(C6H12NS2)2", "formula": "C12H24N2PbS4", "g_per_mol": 531.8, "ligands_with_charges_guessed_from_their_bond_lengths": {"C6H12NS2": "CCN(C(=S)[S-])C(C)C, bound by 2 S"}, "crystal": "The start is a measured structure (at 293 K, Ng, 1999, doi:10.1107/S0108270199099102; COD 2008826). As it's used here, it's in C2/c and is made of molecules, with 2 C12H24N2PbS4 in a primitive cell.", "method": "Plane-wave PAW DFT in VASP 6.6.1, at 520 eV, without spin–orbit coupling. rev-vdW-DF2 relaxed the crystal, with its cell and in its starting symmetry unless a mode at Γ proved clearly unstable, and the free molecule. r²SCAN-D4, r²SCAN+rVV10 and, in all but the dearest crystals, PBE0-D4 are single points on those structures. The compound is taken to stay this crystal and to evaporate whole: melting, other crystal forms, the loss of a ligand and decomposition weren't calculated, so a value doesn't show that it can be sublimed. Each molecule is in a cube that keeps it over 9 Å from its images, with a dipole correction. The crystal's k-mesh is 2×2×2 for its energies, in a primitive cell of 8.7×9.5×12.1 Å. PBE0's exact exchange is cut off at 7 Å in both phases. No larger or smaller molecule was tried in the vapour. Every method shares rev-vdW-DF2's harmonic vibrations. The crystal has no thermal expansion or disorder, which overstates the entropy of sublimation and the pressure. The gas is ideal, with one conformer and any mirror image. Above its melting point the real pressure is the liquid's, which is lower. The vibrations come from finite differences, of 0.007 Å in the gas and 0.007 Å in the crystal, in a cell of 344 atoms at one k-point, with Phonopy and no dipole–dipole correction. Imaginary modes count as real, and none as under 8 cm⁻¹. By our own approximation, each group that can turn has a weak further spring, so that its entropy tends to a free rotor's and doesn't grow without limit.", "known_errors": ["In a check against measurements, rev-vdW-DF2 met our marks for enthalpies and temperatures, but missed our mark for changes between like compounds. They're mostly halides, carbonyls, cyclopentadienyls and β-diketonates, with no amide or alkoxide. Some vibrations, single points and gases' shapes were redone after its first scores.", "On 69 measured crystals the enthalpy's mean error was 13% in rev-vdW-DF2, 13% in r²SCAN-D4, 19% in r²SCAN+rVV10 and 11% in PBE0-D4, with biases of +8%, +3%, +17% and +3%. Part of that is the measurements', as two of one compound differ by 13% on average, in the 39 that have several. In rev-vdW-DF2 the change between 92 like pairs was off by 14 kJ/mol (81% of its mean size), with the right sign in 40 of the 53 changes of 10 kJ/mol or more.", "On 29, the kelvins at which a measured pressure is reached were off by 8%, 12%, 8% and 12%, in that order of methods, and the pressures by a mean 1.0, 1.6, 1.0 and 1.7 powers of ten. For the 16 metal-organics, hypothetical packings included, log10 of the calculated pressure over the measured one averaged +1.2, +1.9, +0.1 and +2.4, and 9 M(acac)3's entropies of sublimation were 12 to 20% too high, which r²SCAN+rVV10's high enthalpies offset.", "Hypothetical packings were off by 24% in 25 enthalpies and 15% in 6 temperatures, in rev-vdW-DF2. The worst temperature, ZrBr4's, was off by -44%.", "A second DFT program, our DFT code, repeated 44 early crystals' static energies on the same structures. It differed by a mean 1.5% in r²SCAN+rVV10, but was always lower in rev-vdW-DF2: by 4 to 7% for compounds with carbon, and by up to 18% for halides.", "In small crystals, 680 eV (six tested) or finer grids (five) moved the static energies by 0.6% at most. Another 3 Å on the least vacuum and the mesh's least repeat (eleven) moved them by up to 0.3%, or 2% in SbI3. A larger cell for the vibrations moved six crystals' entropies by up to 1.6%, and their lowest optical modes by up to 7%, but in 39 whose first cell had forces of over 0.04 eV/Å it moved the entropy by up to 6%, and in 17 of those a low mode by 10 to 58%. ", "For a random 30 early molecules of over 35 atoms, a longer search of the gas's shapes, from another seed, gained at most 0.6 kJ/mol (0.3% of the static energy). "], "spin": {"net_unpaired_electrons": "0", "about": "No other spin of the crystal's own molecule was calculated."}, "sublimation": [{"change": "Pb(C6H12NS2)2, crystal → Pb(C6H12NS2)2, gas", "static_energy_kJ_per_mol": {"rev-vdW-DF2": 174.6, "r²SCAN-D4": 155.0, "r²SCAN+rVV10": 174.5, "PBE0-D4": 161.6, "range": "19.6 kJ/mol, 12% of their mean size"}, "enthalpy_at_298_K_kJ_per_mol": {"rev-vdW-DF2": 172.2, "r²SCAN-D4": 152.6, "r²SCAN+rVV10": 172.1, "PBE0-D4": 159.2, "range": "19.6 kJ/mol, 12% of their mean size"}, "entropy_at_298_K_and_1_bar_J_per_mol_K": 261, "zero_point_change_kJ_per_mol": -1.3}], "vapour_pressure_over_the_crystal": {"°C": [25, 225, 275, 325], "log10_Pa": {"r²SCAN-D4": [-8.1, 2.5, 3.9, 5.1], "PBE0-D4": [-9.3, 1.8, 3.3, 4.5]}, "K_at_which_it_is_133_Pa_(1_Torr)": {"rev-vdW-DF2": 550, "r²SCAN-D4": 486, "r²SCAN+rVV10": 549, "PBE0-D4": 507, "range": "64 K, 12% of their mean size"}}, "parts_of_the_first_static_energy_kJ_per_mol": {"parting_the_rigid_molecules_in_rev-vdW-DF2": 187.1, "their_relaxing_in_the_gas_in_rev-vdW-DF2": -12.5, "the_D4_term_of_r²SCAN-D4": 89.3, "the_D4_term_of_PBE0-D4": 158.0}, "in_rev-vdW-DF2": {"mean_bonds_Å": {"measured": {"Pb–S": 2.784}, "relaxed_crystal": {"Pb–S": 2.835}, "gas": {"Pb–S": 2.781}}, "crystal": {"density_g_per_cm3": 1.966, "short_contacts_between_molecules_Å": {"H···H": 2.16, "S···H": 2.85, "S···C": 3.61, "Pb···S": 3.37}, "lowest_optical_modes_at_Γ_cm-1": "22 34 35 37 38 39 50 57 59 60 63 70", "space_group": "C2/c", "hall_symbol": "-C 2yc", "cell_Å_and_degrees": [22.261, 9.496, 8.678, 90.0, 101.603, 90.0], "fractional_sites": "Pb 0.5000 0.5337 0.2500; S 0.9868 0.2254 0.0062; S 0.8769 0.1408 0.1335; N 0.8710 0.2587 0.8505; C 0.9074 0.2110 0.9835; C 0.7699 0.1318 0.7871; C 0.8592 0.2706 0.5576; C 0.9056 0.4743 0.7308; C 0.8043 0.2687 0.8385; C 0.8968 0.3149 0.7173; H 0.7205 0.1503 0.7773; H 0.7848 0.0485 0.8747; H 0.7778 0.0950 0.6727; H 0.8549 0.1551 0.5477; H 0.8829 0.3072 0.4653; H 0.8130 0.3179 0.5332; H 0.9343 0.5036 0.8449; H 0.8613 0.5296 0.7170; H 0.9288 0.5123 0.6380; H 0.7876 0.3540 0.7549; H 0.7960 0.3015 0.9542; H 0.9425 0.2665 0.7300"}, "gas": {"Pb(C6H12NS2)2": {"search": "The learned potential OrbMol-v2 relaxed 56 shaken starts, with any groups turned, and no other isomer tried. DFT relaxed the shape that it has in the crystal's start, and the potential's lowest. The first ended lower, by 0.7 kJ/mol.", "ligand_atoms_at_bonding_distance": "Pb has 4 S", "dipole_D": 3.28, "symmetry_within_0.3_Å": {"symmetry_number": 2, "is_chiral": true}, "lowest_modes_cm-1": "8 22 30 33 57 63 75 78 89 106 107 123", "structure_Å": "Pb 0.606 0.836 -1.165; S -1.741 -0.414 -0.772; S 0.606 -1.971 -1.779; S 1.491 0.069 1.253; S -0.210 2.517 1.018; N -1.817 -3.019 -1.393; N 0.817 1.637 3.317; C -1.047 -1.906 -1.335; C 0.712 1.442 1.982; C -1.148 -4.547 -3.266; C 0.803 4.070 3.932; C -4.155 -3.754 -1.868; C -3.291 -3.549 0.519; C 2.417 1.354 5.212; C 0.510 -0.291 4.832; C -1.226 -4.315 -1.758; C 0.076 2.726 3.972; C -3.218 -3.015 -0.914; C 1.517 0.665 4.188; H -0.661 -5.514 -3.466; H -0.552 -3.758 -3.744; H -2.147 -4.565 -3.725; H 0.175 4.843 4.401; H 0.995 4.369 2.893; H 1.759 4.029 4.472; H -4.101 -3.333 -2.883; H -5.188 -3.646 -1.508; H -3.935 -4.832 -1.923; H -2.632 -2.966 1.178; H -2.994 -4.609 0.572; H -4.320 -3.470 0.899; H 3.146 2.014 4.720; H 1.845 1.945 5.945; H 2.973 0.587 5.771; H -0.090 -0.793 4.059; H -0.171 0.238 5.518; H 1.040 -1.061 5.413; H -1.832 -5.098 -1.278; H -0.217 -4.358 -1.320; H -0.108 2.418 5.012; H -0.901 2.814 3.472; H -3.517 -1.957 -0.901; H 2.160 0.083 3.512"}}}, "doubts": ["Some of these results are doubtful; see the notes after them."], "notes_on_the_results": {"doubts": ["Free Pb(C6H12NS2)2 has 1 mode under 15 cm⁻¹ in size. Unless it's only a group's turning, such a mode swings too far in the harmonic model, and each may overstate the pressure two to four times."]}, "run_times": ["r²SCAN single point on a molecule, to choose its spin, in VASP (43 atoms): 47 s on 16 vCPUs (AMD EPYC).", "rev-vdW-DF2 relaxation of a crystal and its cell in VASP (86 atoms): 1,243 s on 16 vCPUs (AMD EPYC).", "rev-vdW-DF2 force constants of a crystal by finite differences in VASP, 13 runs (344 atoms): 2,257 to 4,417 s each on 32 vCPUs (AMD EPYC, Intel Xeon).", "phonons and free energies from the force constants, in Phonopy (86 atoms): 3 s on 4 vCPUs (Intel Xeon).", "single points on a crystal, up to r²SCAN+rVV10, in VASP (86 atoms): 690 s on 16 vCPUs (AMD EPYC).", "single points on a crystal, up to PBE0, in VASP (86 atoms): 13,750 s on 16 vCPUs (AMD EPYC).", "rev-vdW-DF2 single point on a molecule in its crystal's shape, in VASP (43 atoms): 216 s on 16 vCPUs (AMD EPYC).", "a search of a molecule's shapes, with the learned potential OrbMol-v2 (43 atoms): 129 s on 8 vCPUs (Intel Xeon).", "rev-vdW-DF2 relaxation of a molecule in VASP, 2 runs (43 atoms): 784 to 1,178 s each on 16 vCPUs (AMD EPYC, Intel Xeon).", "rev-vdW-DF2 force constants of a molecule by finite differences in VASP, 3 runs (43 atoms): 2,072 to 3,059 s each on 16 vCPUs (AMD EPYC, Intel Xeon).", "single points on a molecule, up to r²SCAN+rVV10, in VASP (43 atoms): 545 s on 16 vCPUs (AMD EPYC).", "single points on a molecule, up to PBE0, in VASP (43 atoms): 613 s on 16 vCPUs (AMD EPYC)."]}